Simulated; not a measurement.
{"formula": "LaZrIr2Al", "space_group": "I-4m2", "property": "orbital make-up of the electronic states", "method": {"name": "r²SCAN, with Löwdin's projections of the states", "program": "our DFT code", "known_error": "In our tests on 61 crystals, our DFT code and VASP agreed within 0.05 eV on a centre and 1 point on a share nine times in ten, but another choice of orbitals often changes a share by 10 to 60% of itself, and typically moves a centre by 0.1 eV, or by 0.3 for an early metal's d and 0.7 for a metal's p."}, "notes": ["Our DFT code projects the states on free atoms' orbitals, made orthogonal by Löwdin's method, and our own script averages over energy, so counts and shares are approximate.", "A shell's centre is the mean energy of the middle 80% of its filled states, over all its element's atoms, and its marks are the means around their 10% and 90% points. Its count includes its share of the bonds, so a formally empty shell has one too.", "Energies are from the Fermi level, and states are counted down to −12 eV, or −17 for La 5d, Zr 4d and Al 3p. A shell may have gaps between its marks, so its centre is a mean and needn't be a level. Weight in a distant band can pull a mark far out, and the centre too.", "Densities of states are of both spins, and are converged to about 5%, except beside narrow peaks and in dips. Those at the Fermi level are averaged over about 0.1 eV, so beside a steep edge they take in its tail.", "The rest of the states lies in shells that aren't named, such as most elements' outer s, or in no orbital, as between the atoms. Most metals' empty p shells aren't projected on, so their neighbours' counts and shares take in part of that weight.", "The d shell of La is wide enough to take in part of the neighbours' states, so its weight in the filled states and at the Fermi level can be too high.", "The f shell of La is empty in the free atom, so its count is mixed in from other states, and its weight in the filled states and at the Fermi level depends much on the projection.", "These states are calculated without spin–orbit coupling, which would split Ir 5d."], "structure": {"cell": {"a": 4.213, "c": 11.717}, "sites": [["La", "2a", 0, 0, 0], ["Zr", "2c", 0, 0.5, 0.25], ["Ir", "4e", 0, 0, 0.3867], ["Al", "2d", 0, 0.5, 0.75]], "relaxed_in": "r²SCAN", "starting_structure": "a calculated one from the Alexandria database"}, "values": {"filled_shells": {"La 5d": {"electrons_per_atom": 2.1, "centre_eV": -2.73, "lower_mark_eV": -5.3, "upper_mark_eV": -0.3}, "La 4f": {"electrons_per_atom": 0.2, "centre_eV": -2.2, "lower_mark_eV": -4.0, "upper_mark_eV": -0.3}, "Zr 4d": {"electrons_per_atom": 3.0, "centre_eV": -2.81, "lower_mark_eV": -5.0, "upper_mark_eV": -0.5}, "Ir 5d": {"electrons_per_atom": 8.0, "centre_eV": -3.03, "lower_mark_eV": -4.3, "upper_mark_eV": -1.8}, "Al 3p": {"electrons_per_atom": 2.1, "centre_eV": -3.28, "lower_mark_eV": -5.2, "upper_mark_eV": -0.6}}, "states_at_the_fermi_level_per_eV_per_atom": 0.73, "mean_states_per_eV_per_atom_in_ranges_from_the_fermi_level": {"−1.5 to 0 eV": 0.5, "−0.3 to 0 eV": 0.55, "0 to 0.3 eV": 1.01, "0 to 1.5 eV": 0.72}, "shares_at_the_fermi_level_percent": {"La 5d": 23, "Zr 4d": 22, "Ir 5d": 21, "Al 3p": 17, "La 4f": 3, "the rest": 15}, "states_at_the_fermi_level_per_eV_per_atom_of_its_element": {"La 5d": 0.83, "La 4f": 0.093, "Zr 4d": 0.81, "Ir 5d": 0.38, "Al 3p": 0.62}}, "ground_state": {"method": "r²SCAN", "program": "our DFT code", "energy_above_hull_meV_per_atom": 19, "magnetic_order": "none"}, "notes_on_the_results": {"notes": ["Within 1.5 eV of the Fermi level the density of states, per eV and atom and averaged over about 0.1 eV, is highest (1.11) at +0.20 eV. It stays above half of that from −0.13 to +0.97 eV. Within 1.5 eV of the Fermi level it is lowest (0.36) at the lower end of that range."]}, "run_times": {"this_property": ["Our DFT code, r²SCAN single point with density of states (5 atoms, 9×9×9 k-mesh, 17×17×17 k-mesh for the density of states): 25 s on 16 vCPUs (AMD EPYC)."]}}